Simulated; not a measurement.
{"material": "amorphous SiO₂/largely crystalline HfO₂ with an oxide layer of 50% Ge and 50% Sr, at 3.6×10¹⁴ cations/cm²", "family": "thinner and thicker dipole layers between amorphous silica and largely crystalline hafnia", "design": {"dopant": "Sr", "codopant": "Ge", "share": 50, "cations": 4}, "added_cations_1e14_per_cm2": {"Ge": 1.81, "Sr": 1.81}, "method": "Learned potentials made this structure. NEP89 quenched the two films, and PET-MAD relaxed them, and then, with every mass set to 25 u, melted the middle of the stack at 5000 K, held it at 3200 K for 4.5 ps, cooled it to 1400 K in 9 ps and then to 100 K, and relaxed it. r²SCAN at 500 eV (PAW, Γ point, dipole correction) then relaxed it for up to 12 steps, towards 0.12 eV/Å. Atoms tagged 0 stayed where the potentials put them, and those tagged 2 moved as one body. The undoped stacks' and crystalline oxides' values were calculated beforehand in the DFT code, with the same PAW files. A threshold shift is the vacuum step of a blank, which is the same stack with a layer of HfO₂, less this stack's. The blank's layer has as many cations as this one. What HSE06 adds to the blank is taken from a blank with eight. No cell was tested for whether bonds still join the silica to the hafnia.", "check_against_measurements": "At this dose the method failed its check. With La, Al and Y, mean shifts from the blank were 0.165 V off, where predicting no shift gives 0.166, though the three came out in the measured order. From the stack with no layer, which wasn't the check's zero, they were 0.05 V off. The measured values were interpolated or scaled from other doses, and the other elements and quantities are unchecked at this one. No measured shift was compared for Ge. Measured with Sr alone, in other stacks: the most negative of five caps of unknown dose (Kirsch et al., Applied Physics Letters, 2008), whose shifts were 0.25 to 0.6 V in size (Sivasubramani et al., VLSI Symposium 2007).", "limits": "There is no silicon channel, gate metal or fixed charge, and the layer was put at the interface by hand. The potentials have no explicit long-range electrostatics. PET-MAD's energies favour large dipoles more than r²SCAN's do, so it probably exaggerates differences between layers. The slab's free faces can set its gap. The melt's height is fixed by an assumed volume for each oxide, which the added thickness mostly repeats.", "note": "This is one small glass. Its step scatters from glass to glass by 0.6 to 1.2 V, depending on the layer, so only the mean of many is a prediction. A state's shares are as the DFT code divides it among the atoms, and another division would give other shares.", "zero_of_the_shifts": "The blank only adds HfO₂ to HfO₂, which should shift nothing, yet its vacuum step lies 0.21 ± 0.05 V from that of the stack with no layer, for an unknown cause. So the zero of these shifts is unsure by about that much, and those from the blank were mostly more negative than the measured ones.", "threshold_shift_of_all_cells_V": {"mean": -0.44, "standard_error": 0.072, "cells": 128, "mean_from_the_stack_with_no_layer": -0.226}, "r2SCAN": {"vacuum_step_hafnia_less_silica_eV": -1.195, "slab_gap_eV": 4.244, "highest_filled_state_shares": {"Si": 0.0, "O": 0.93, "Hf": 0.06, "Sr": 0.01, "Ge": 0.0}, "lowest_empty_state_shares": {"Si": 0.0, "O": 0.39, "Hf": 0.61, "Sr": 0.0, "Ge": 0.0}, "threshold_shift_V": -0.461, "largest_force_left_eV_per_angstrom": 0.104, "dopants": {"Ge": {"effective_coordination_number": 3.98, "oxygen_bond_angstrom": 1.74, "share_of_its_oxygens_on_Si": 0.43, "share_of_its_oxygens_on_Hf": 0.43}, "Sr": {"effective_coordination_number": 4.38, "oxygen_bond_angstrom": 2.474, "share_of_its_oxygens_on_Si": 0.56, "share_of_its_oxygens_on_Hf": 0.56}}, "Si_O_Si_bridges": 45, "oxygens_on_one_Si": 6, "O_O_bonds": 0}, "structure_from_the_learned_potentials": {"cell_angstrom": [10.5, 10.5, 28.0], "elements": "Si O O Si O O Si O O O O O O O O O O O Si Si O Si O O O O Si Si O O Si O O Si Si O Si O Si Si O O O O Si Si O O O O O O O Si Si O O O Si Si Si O O Si O O O Si O O O Si O O O O Hf O O O O Hf O O O O Hf O O O O O O Hf O Hf O O Hf O O O O Hf Hf Hf Hf Hf O Hf Hf Hf Hf O Hf Hf Hf O Hf O O O O Hf O Hf O O O O O O O O O O Hf O O Hf O Hf O O Sr O O O O Ge Ge Sr O O", "tags": "0010011010001101100100001001101110110010011110000110110111001001011101011112112111121122221212222122122211212111212211221112211122121222112221121111111111", "positions_angstrom": [[9.808, 4.388, 6.165], [6.827, 3.411, 7.959], [10.179, 6.996, 12.285], [0.954, 9.727, 6.612], [6.502, 7.398, 5.616], [4.975, 6.728, 10.0], [2.974, 4.489, 9.402], [2.878, 5.903, 8.521], [8.711, 7.451, 9.953], [0.759, 0.532, 5.627], [5.803, 4.938, 6.168], [9.678, 7.114, 7.62], [5.353, 5.564, 12.393], [4.193, 1.079, 11.73], [9.866, 4.404, 7.78], [3.22, 8.452, 9.367], [9.42, 1.37, 12.067], [4.779, 7.23, 7.454], [6.358, 0.833, 6.6], [8.516, 0.246, 11.313], [8.28, 4.0, 5.771], [10.03, 7.358, 6.057], [0.396, 3.266, 5.672], [7.738, 0.859, 7.499], [6.472, 4.375, 10.375], [0.888, 8.255, 5.931], [6.811, 3.658, 6.362], [10.136, 6.989, 10.637], [2.295, 9.852, 11.386], [4.859, 0.7, 7.317], [0.087, 4.177, 9.189], [3.099, 7.292, 11.765], [5.951, 2.86, 12.455], [3.263, 0.778, 7.751], [5.822, 3.416, 9.214], [3.03, 4.618, 10.976], [3.914, 7.117, 8.797], [10.159, 9.804, 7.634], [5.71, 1.571, 11.443], [6.037, 6.415, 6.812], [4.265, 3.652, 8.778], [9.917, 5.279, 14.585], [5.884, 1.937, 9.893], [1.609, 3.758, 8.913], [4.725, 6.862, 11.585], [0.844, 1.93, 6.477], [7.196, 6.24, 7.97], [6.655, 10.052, 5.619], [10.175, 5.834, 5.49], [1.544, 1.831, 11.429], [10.463, 5.502, 10.131], [2.39, 1.992, 7.04], [0.869, 7.965, 10.275], [2.769, 0.845, 10.947], [7.415, 8.677, 6.014], [8.928, 9.351, 11.971], [9.97, 3.0, 10.132], [3.076, 0.933, 9.364], [9.21, 0.554, 8.146], [8.287, 7.394, 8.389], [0.025, 2.427, 11.536], [6.299, 2.237, 5.756], [8.869, 8.301, 5.369], [2.35, 8.384, 10.738], [10.222, 1.77, 7.677], [7.897, 4.551, 12.692], [6.944, 0.537, 11.757], [6.432, 4.381, 11.996], [7.6, 8.695, 7.656], [8.889, 0.316, 9.735], [2.43, 9.941, 7.28], [9.199, 4.188, 13.643], [6.16, 2.689, 18.995], [6.1, 7.756, 18.059], [6.216, 5.438, 19.015], [6.235, 9.026, 22.619], [6.337, 3.964, 17.497], [4.325, 10.279, 16.905], [2.736, 9.029, 22.621], [8.269, 3.019, 17.498], [9.766, 0.488, 18.908], [9.814, 9.527, 16.607], [8.787, 3.141, 14.823], [4.481, 6.623, 20.617], [0.898, 5.452, 16.859], [4.485, 4.941, 17.171], [4.48, 2.625, 22.193], [9.733, 6.587, 22.578], [0.983, 9.348, 20.808], [2.733, 3.774, 22.631], [7.868, 5.41, 16.904], [6.231, 1.332, 22.564], [2.6, 3.928, 15.048], [2.734, 10.463, 21.088], [0.975, 1.378, 20.608], [6.235, 10.464, 21.091], [4.479, 1.373, 20.608], [0.851, 8.191, 17.244], [9.734, 10.467, 21.094], [9.735, 9.031, 22.626], [9.709, 5.693, 18.946], [4.484, 9.346, 20.802], [7.984, 1.376, 20.612], [4.485, 7.879, 22.198], [1.109, 1.484, 18.419], [7.899, 1.289, 18.45], [0.981, 2.625, 22.198], [2.514, 4.13, 16.898], [6.228, 3.774, 22.621], [1.018, 6.624, 18.5], [7.904, 6.703, 18.466], [9.615, 4.319, 16.471], [7.986, 7.88, 22.199], [3.804, 7.753, 16.803], [6.231, 5.214, 21.097], [2.732, 5.215, 21.104], [4.362, 6.557, 18.457], [0.518, 3.018, 17.305], [0.984, 7.882, 22.203], [9.731, 1.335, 22.569], [5.497, 8.151, 12.215], [2.744, 0.167, 18.989], [6.408, 9.597, 14.673], [9.733, 5.217, 21.104], [7.986, 6.626, 20.616], [2.583, 9.231, 17.547], [6.268, 0.117, 18.907], [5.581, 2.274, 16.621], [7.984, 4.1, 20.811], [7.987, 9.348, 20.806], [2.621, 5.35, 18.906], [2.734, 6.586, 22.574], [9.887, 8.975, 14.672], [2.729, 1.332, 22.559], [0.982, 4.101, 20.816], [6.236, 6.584, 22.569], [5.533, 8.722, 16.417], [2.72, 7.874, 19.004], [4.479, 4.097, 20.806], [7.981, 2.628, 22.198], [9.731, 3.776, 22.63], [4.682, 1.366, 18.31], [2.954, 2.486, 18.056], [0.979, 6.628, 20.62], [7.032, 1.428, 14.831], [5.472, 7.242, 15.025], [10.439, 3.624, 12.656], [7.846, 7.312, 13.558], [8.25, 0.31, 16.678], [9.29, 8.201, 13.25], [6.302, 8.075, 13.77], [1.999, 5.085, 13.128], [8.798, 8.214, 17.661], [1.083, 0.155, 16.91]]}, "structure_after_r2SCAN": {"cell_angstrom": [10.5, 10.5, 28.0], "elements": "Si O O Si O O Si O O O O O O O O O O O Si Si O Si O O O O Si Si O O Si O O Si Si O Si O Si Si O O O O Si Si O O O O O O O Si Si O O O Si Si Si O O Si O O O Si O O O Si O O O O Hf O O O O Hf O O O O Hf O O O O O O Hf O Hf O O Hf O O O O Hf Hf Hf Hf Hf O Hf Hf Hf Hf O Hf Hf Hf O Hf O O O O Hf O Hf O O O O O O O O O O Hf O O Hf O Hf O O Sr O O O O Ge Ge Sr O O", "tags": "0010011010001101100100001001101110110010011110000110110111001001011101011112112111121122221212222122122211212111212211221112211122121222112221121111111111", "positions_angstrom": [[9.808, 4.388, 6.165], [6.827, 3.411, 7.959], [10.157, 7.009, 12.251], [0.954, 9.727, 6.612], [6.502, 7.398, 5.616], [4.963, 6.693, 9.97], [2.977, 4.494, 9.396], [2.878, 5.903, 8.521], [8.703, 7.424, 9.947], [0.759, 0.532, 5.627], [5.803, 4.938, 6.168], [9.678, 7.114, 7.62], [5.327, 5.588, 12.368], [4.172, 1.081, 11.714], [9.866, 4.404, 7.78], [3.228, 8.462, 9.351], [9.43, 1.326, 12.047], [4.779, 7.23, 7.454], [6.358, 0.833, 6.6], [8.484, 0.243, 11.294], [8.28, 4.0, 5.771], [10.03, 7.358, 6.057], [0.396, 3.266, 5.672], [7.738, 0.859, 7.499], [6.44, 4.395, 10.326], [0.888, 8.255, 5.931], [6.811, 3.658, 6.362], [10.138, 6.986, 10.608], [2.262, 9.866, 11.357], [4.859, 0.7, 7.317], [0.091, 4.169, 9.188], [3.06, 7.305, 11.725], [5.892, 2.894, 12.396], [3.263, 0.778, 7.751], [5.812, 3.414, 9.195], [3.056, 4.654, 10.963], [3.914, 7.117, 8.797], [10.159, 9.804, 7.634], [5.676, 1.588, 11.403], [6.037, 6.415, 6.812], [4.265, 3.652, 8.778], [9.745, 5.314, 14.495], [5.867, 1.931, 9.856], [1.614, 3.746, 8.927], [4.677, 6.855, 11.543], [0.844, 1.93, 6.477], [7.196, 6.24, 7.97], [6.655, 10.052, 5.619], [10.175, 5.834, 5.49], [1.532, 1.852, 11.409], [10.499, 5.498, 10.129], [2.39, 1.992, 7.04], [0.853, 7.98, 10.231], [2.746, 0.858, 10.937], [7.415, 8.677, 6.014], [8.816, 9.315, 11.908], [9.952, 2.994, 10.117], [3.069, 0.94, 9.358], [9.21, 0.554, 8.146], [8.287, 7.394, 8.389], [0.003, 2.417, 11.525], [6.299, 2.237, 5.756], [8.869, 8.301, 5.369], [2.331, 8.402, 10.704], [10.222, 1.77, 7.677], [7.864, 4.574, 12.558], [6.924, 0.583, 11.748], [6.381, 4.41, 11.938], [7.6, 8.695, 7.656], [8.868, 0.315, 9.721], [2.43, 9.941, 7.28], [9.103, 4.187, 13.557], [5.856, 2.641, 18.742], [5.8, 7.722, 17.844], [5.922, 5.382, 18.749], [5.942, 8.943, 22.344], [6.058, 3.924, 17.24], [4.023, 10.269, 16.628], [2.444, 8.946, 22.346], [8.002, 3.03, 17.336], [9.486, 0.384, 18.603], [9.541, 9.563, 16.497], [8.625, 3.148, 14.706], [4.189, 6.54, 20.341], [0.727, 5.451, 16.61], [4.209, 4.913, 16.896], [4.187, 2.543, 21.917], [9.44, 6.504, 22.302], [0.691, 9.265, 20.532], [2.44, 3.691, 22.355], [7.539, 5.401, 16.63], [5.938, 1.25, 22.288], [2.374, 3.816, 14.827], [2.441, 10.38, 20.812], [0.683, 1.295, 20.332], [5.943, 10.381, 20.815], [4.186, 1.29, 20.332], [0.537, 8.188, 17.086], [9.442, 10.384, 20.818], [9.442, 8.948, 22.35], [9.423, 5.594, 18.59], [4.192, 9.263, 20.526], [7.691, 1.294, 20.336], [4.192, 7.797, 21.922], [0.853, 1.444, 18.169], [7.602, 1.267, 18.2], [0.688, 2.542, 21.922], [2.272, 4.068, 16.662], [5.935, 3.691, 22.345], [0.762, 6.578, 18.254], [7.591, 6.665, 18.202], [9.369, 4.365, 16.374], [7.693, 7.797, 21.923], [3.544, 7.734, 16.531], [5.939, 5.131, 20.821], [2.439, 5.132, 20.828], [4.084, 6.516, 18.186], [0.252, 3.022, 17.14], [0.691, 7.799, 21.927], [9.439, 1.252, 22.293], [5.459, 8.181, 12.067], [2.464, 0.103, 18.727], [6.267, 9.607, 14.533], [9.441, 5.134, 20.829], [7.694, 6.543, 20.34], [2.302, 9.19, 17.278], [5.982, 0.054, 18.616], [5.337, 2.226, 16.364], [7.691, 4.017, 20.535], [7.695, 9.266, 20.53], [2.362, 5.293, 18.663], [2.441, 6.504, 22.298], [9.756, 8.991, 14.576], [2.437, 1.249, 22.283], [0.69, 4.018, 20.54], [5.944, 6.501, 22.293], [5.279, 8.74, 16.22], [2.462, 7.821, 18.733], [4.186, 4.014, 20.53], [7.689, 2.545, 21.922], [9.438, 3.694, 22.354], [4.399, 1.316, 18.044], [2.683, 2.426, 17.814], [0.687, 6.545, 20.344], [6.848, 1.449, 14.604], [5.283, 7.262, 14.83], [10.375, 3.622, 12.621], [7.738, 7.282, 13.476], [7.972, 0.331, 16.438], [9.186, 8.169, 13.187], [6.211, 8.088, 13.642], [1.867, 5.154, 13.035], [8.459, 8.203, 17.43], [0.842, 0.157, 16.648]]}, "run_times": ["melt and quench of 2 cells with the learned potential PET-MAD, 64 runs (154 atoms): 1,842 to 5,367 s each on 4 vCPUs (AMD EPYC, Intel Xeon).", "r²SCAN relaxation, 128 runs (154 atoms): 109 to 813 s each on 16 vCPUs (AMD EPYC, Intel Xeon).", "HSE06 single point, 4 runs (154 atoms): 447 to 645 s each on 16 vCPUs (AMD EPYC)."]}